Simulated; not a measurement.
{"material": "amorphous SiO₂/largely crystalline HfO₂ with an oxide layer of 50% Ce and 50% Gd, at 10.9×10¹⁴ cations/cm²", "family": "thinner and thicker dipole layers between amorphous silica and largely crystalline hafnia", "design": {"dopant": "Ce", "codopant": "Gd", "share": 50, "cations": 12}, "added_cations_1e14_per_cm2": {"Ce": 5.44, "Gd": 5.44}, "method": "Learned potentials made this structure. NEP89 quenched the two films, and PET-MAD relaxed them, and then, with every mass set to 25 u, melted the middle of the stack at 5000 K, held it at 3200 K for 4.5 ps, cooled it to 1400 K in 9 ps and then to 100 K, and relaxed it. r²SCAN in VASP at 420 eV (PAW, Γ point, dipole correction) then relaxed it for up to 12 steps, towards 0.12 eV/Å. Atoms tagged 0 stayed where the potentials put them, and those tagged 2 moved as one body. A threshold shift is the vacuum step of a blank, which is the same stack with a layer of HfO₂, less this stack's. The learned potential is poor for open 4f shells, so it melted Y in place of Gd, and only the DFT relaxation tells the two apart. There Gd is trivalent, with its 4f electrons held in the core, so their levels are left out of the gap. Our DFT code has no PAW file of Eu, Gd or Yb with 4f in the core, so VASP calculated these cells. The undoped ones are our DFT code's. The blank's layer has as many cations as this one. What HSE06 adds to the blank is taken from a blank with eight. No cell was tested for whether bonds still join the silica to the hafnia.", "check_against_measurements": "At this dose the method failed its check. With La, Al and Y, mean shifts from the blank were 0.37 V off, where predicting no shift gives 0.29, though the three came out in the measured order. From the stack with no layer, which wasn't the check's zero, they were 0.20 V off. The measured values were interpolated or scaled from other doses, and the other elements and quantities are unchecked at this one. No measured shift was compared for Ce. Measured with Gd alone, in other stacks: about −0.35 V from a cap of unknown dose, though +0.11 V without the gate's silicon overlayer (Caraveo-Frescas et al., Applied Physics Letters, 2012).", "limits": "There is no silicon channel, gate metal or fixed charge, and the layer was put at the interface by hand. The potentials have no explicit long-range electrostatics. PET-MAD's energies favour large dipoles more than r²SCAN's do, so it probably exaggerates differences between layers. The slab's free faces can set its gap. The melt's height is fixed by an assumed volume for each oxide, which the added thickness mostly repeats.", "note": "This is one small glass. Its step scatters from glass to glass by 0.6 to 1.2 V, depending on the layer, so only the mean of many is a prediction. A state's shares are of its weight inside VASP's PAW spheres, and another division would give other shares.", "zero_of_the_shifts": "The blank only adds HfO₂ to HfO₂, which should shift nothing, yet its vacuum step lies 0.41 ± 0.05 V from that of the stack with no layer, for an unknown cause. So the zero of these shifts is unsure by about that much, and those from the blank were mostly more negative than the measured ones.", "threshold_shift_of_all_cells_V": {"mean": -0.702, "standard_error": 0.07, "cells": 125, "mean_from_the_stack_with_no_layer": -0.285}, "r2SCAN": {"vacuum_step_hafnia_less_silica_eV": -0.199, "slab_gap_eV": 0.713, "highest_filled_state_shares": {"O": 0.83, "Si": 0.0, "Hf": 0.05, "Ce": 0.08, "Gd": 0.04}, "lowest_empty_state_shares": {"O": 0.0, "Si": 0.0, "Hf": 0.0, "Ce": 1.0, "Gd": 0.0}, "threshold_shift_V": -1.63, "largest_force_left_eV_per_angstrom": 0.898, "dopants": {"Ce": {"effective_coordination_number": 4.73, "oxygen_bond_angstrom": 2.198, "share_of_its_oxygens_on_Si": 0.37, "share_of_its_oxygens_on_Hf": 0.37}, "Gd": {"effective_coordination_number": 5.47, "oxygen_bond_angstrom": 2.316, "share_of_its_oxygens_on_Si": 0.46, "share_of_its_oxygens_on_Hf": 0.35}}, "Si_O_Si_bridges": 38, "oxygens_on_one_Si": 20, "O_O_bonds": 0}, "structure_from_the_learned_potentials": {"cell_angstrom": [10.5, 10.5, 31.0], "elements": "O Si O O O O Si O O O Si O O O Si O O Si O Si O Si O O O Si O Si Si O Si Si O O O O Si O O O O O Si O O O O O Si Si Si Si O O O O O O O O Si O O Si Si Si O O Si O Si O O Hf O Hf Hf Hf Hf O Hf O Hf Hf O O Hf O Hf O Hf O Hf O O Hf O O O Hf O Hf O O O O O O O O O O Hf O O O O O O O O O O O Hf Hf Hf O Hf O O Hf O O O O Hf O Hf O Hf O O O O O Ce Gd O O O Ce O O O Gd Gd O O O O Gd O Ce O O Gd O Ce O Ce O O Gd Ce O O", "tags": "010100001001101001000101011101000010001111011110110101011011111010010011112211221221121212112222111112212221122121222111122212211112121112222121111111111111111111111111111111111", "positions_angstrom": [[2.121, 7.28, 5.287], [6.028, 8.254, 9.996], [10.264, 1.556, 8.022], [5.82, 8.451, 15.479], [2.691, 8.242, 7.776], [8.355, 8.876, 6.842], [4.831, 10.38, 6.171], [0.05, 10.174, 6.061], [5.49, 4.718, 11.071], [6.27, 8.581, 8.41], [0.687, 0.964, 6.798], [2.383, 9.304, 11.433], [1.43, 3.16, 10.024], [10.127, 7.461, 5.658], [1.13, 8.31, 11.303], [0.096, 8.623, 8.074], [5.405, 4.219, 6.437], [4.588, 5.701, 10.146], [1.073, 3.748, 7.627], [0.381, 2.865, 8.781], [3.674, 9.359, 5.592], [9.116, 9.878, 12.11], [3.021, 3.514, 5.764], [7.256, 7.402, 10.708], [0.8, 4.905, 5.303], [6.693, 1.467, 17.828], [7.565, 5.737, 18.116], [5.916, 6.962, 14.807], [0.868, 6.426, 5.871], [8.247, 0.28, 11.024], [1.425, 3.586, 6.052], [3.498, 0.993, 8.393], [4.831, 1.484, 5.697], [4.603, 10.494, 7.763], [5.852, 9.683, 10.712], [6.742, 6.724, 6.68], [9.913, 8.779, 6.612], [4.023, 2.496, 7.996], [3.291, 0.807, 9.955], [0.681, 4.87, 11.833], [6.406, 6.936, 13.224], [9.599, 0.414, 13.213], [6.857, 8.356, 6.924], [3.024, 5.275, 10.25], [0.054, 5.776, 14.438], [9.472, 3.393, 9.487], [4.726, 7.32, 10.309], [1.055, 6.288, 7.49], [0.063, 6.044, 12.865], [2.84, 3.299, 18.375], [1.317, 7.613, 8.38], [7.697, 7.306, 12.3], [0.813, 2.128, 5.649], [8.125, 8.786, 12.794], [2.126, 0.716, 7.541], [3.215, 3.981, 19.88], [1.074, 1.041, 11.427], [6.137, 9.443, 5.928], [6.202, 1.878, 10.441], [1.329, 7.411, 9.961], [2.553, 0.425, 11.378], [10.211, 9.077, 11.226], [6.518, 2.883, 17.112], [5.452, 5.758, 7.05], [6.635, 0.51, 11.233], [3.242, 7.932, 6.259], [4.287, 6.706, 6.444], [9.722, 1.678, 20.064], [4.372, 2.923, 6.452], [5.309, 5.519, 8.657], [2.059, 4.25, 11.106], [1.497, 1.671, 16.353], [9.569, 6.985, 19.853], [7.829, 5.793, 20.169], [2.582, 3.382, 23.692], [4.333, 4.797, 24.178], [4.461, 5.841, 20.355], [9.607, 3.084, 21.59], [4.332, 10.044, 24.191], [6.087, 5.909, 23.897], [6.114, 8.429, 21.575], [9.581, 3.379, 23.696], [0.832, 4.794, 24.178], [2.44, 8.145, 21.58], [1.225, 3.367, 18.627], [2.582, 0.657, 23.895], [9.588, 8.23, 21.632], [4.331, 8.67, 25.663], [0.786, 0.379, 20.497], [7.828, 3.421, 25.65], [4.469, 0.499, 20.076], [3.366, 4.338, 17.24], [9.583, 2.128, 25.28], [2.582, 8.63, 23.708], [4.329, 3.425, 25.648], [0.833, 10.042, 24.191], [0.774, 9.681, 22.148], [7.812, 9.798, 22.052], [0.816, 1.933, 21.958], [2.603, 0.155, 17.202], [2.012, 8.64, 16.953], [7.834, 4.794, 24.181], [0.832, 6.228, 25.708], [8.993, 6.314, 12.358], [4.333, 0.986, 25.708], [6.08, 3.384, 23.694], [6.08, 8.632, 23.708], [6.072, 4.5, 19.961], [7.843, 7.214, 21.76], [0.833, 0.984, 25.71], [0.835, 3.423, 25.648], [3.555, 1.838, 18.228], [2.583, 7.375, 25.287], [2.639, 6.63, 20.062], [7.838, 6.228, 25.711], [9.582, 0.651, 23.9], [6.084, 0.657, 23.897], [3.415, 0.129, 15.4], [7.813, 4.549, 22.026], [6.361, 9.664, 19.902], [0.762, 7.088, 21.85], [9.584, 5.907, 23.893], [9.581, 8.628, 23.706], [4.332, 6.23, 25.707], [6.124, 3.264, 21.576], [7.831, 10.042, 24.193], [6.083, 2.132, 25.278], [4.375, 4.562, 22.048], [2.652, 2.902, 21.647], [4.572, 2.009, 21.631], [2.603, 1.194, 20.459], [2.583, 2.133, 25.277], [9.38, 4.353, 20.018], [2.581, 5.909, 23.892], [8.221, 0.996, 18.152], [0.815, 6.251, 17.72], [7.969, 0.498, 20.274], [7.833, 0.983, 25.713], [9.584, 7.375, 25.287], [0.833, 8.67, 25.663], [6.084, 7.378, 25.289], [4.749, 2.432, 14.483], [7.828, 8.669, 25.664], [4.369, 9.776, 21.767], [6.257, 0.79, 12.774], [1.747, 9.062, 19.964], [10.099, 2.338, 12.281], [2.564, 2.037, 14.462], [4.599, 6.616, 17.978], [7.756, 2.003, 21.624], [1.045, 7.311, 12.566], [7.442, 3.755, 10.156], [9.187, 7.948, 16.914], [0.943, 4.377, 21.867], [7.051, 6.01, 15.537], [10.225, 2.142, 17.614], [5.445, 0.274, 14.797], [9.507, 9.602, 20.101], [3.472, 0.958, 12.581], [7.93, 3.395, 11.975], [4.065, 9.77, 18.517], [2.824, 6.547, 16.642], [2.935, 3.562, 12.254], [9.268, 5.822, 16.332], [6.07, 0.264, 16.95], [4.363, 7.247, 21.817], [5.787, 8.577, 17.921], [0.766, 0.225, 18.33], [0.194, 8.499, 18.188], [0.544, 2.776, 13.876], [5.822, 4.862, 17.094], [6.1, 7.106, 19.98], [6.159, 1.613, 19.435], [4.993, 2.755, 12.406], [0.809, 5.469, 19.892], [4.545, 6.155, 15.2], [9.362, 3.901, 16.657]]}, "structure_after_r2SCAN": {"cell_angstrom": [10.5, 10.5, 31.0], "elements": "O Si O O O O Si O O O Si O O O Si O O Si O Si O Si O O O Si O Si Si O Si Si O O O O Si O O O O O Si O O O O O Si Si Si Si O O O O O O O O Si O O Si Si Si O O Si O Si O O Hf O Hf Hf Hf Hf O Hf O Hf Hf O O Hf O Hf O Hf O Hf O O Hf O O O Hf O Hf O O O O O O O O O O Hf O O O O O O O O O O O Hf Hf Hf O Hf O O Hf O O O O Hf O Hf O Hf O O O O O Ce Gd O O O Ce O O O Gd Gd O O O O Gd O Ce O O Gd O Ce O Ce O O Gd Ce O O", "tags": "010100001001101001000101011101000010001111011110110101011011111010010011112211221221121212112222111112212221122121222111122212211112121112222121111111111111111111111111111111111", "positions_angstrom": [[2.121, 7.28, 5.287], [6.098, 8.234, 9.985], [10.264, 1.556, 8.022], [5.786, 7.902, 15.031], [2.691, 8.242, 7.776], [8.355, 8.876, 6.842], [4.831, 10.38, 6.171], [0.05, 10.174, 6.061], [5.596, 4.699, 11.036], [6.27, 8.581, 8.41], [0.687, 0.964, 6.798], [2.658, 9.228, 11.452], [1.47, 2.946, 10.021], [10.127, 7.461, 5.658], [1.345, 8.312, 11.31], [0.096, 8.623, 8.074], [5.405, 4.219, 6.437], [4.652, 5.676, 10.155], [1.073, 3.748, 7.627], [0.381, 2.865, 8.781], [3.674, 9.359, 5.592], [9.25, 9.823, 12.036], [3.021, 3.514, 5.764], [7.409, 7.374, 10.486], [0.8, 4.905, 5.303], [6.786, 0.792, 17.364], [7.532, 5.004, 17.575], [5.872, 6.443, 14.313], [0.868, 6.426, 5.871], [8.416, 0.111, 10.846], [1.425, 3.586, 6.052], [3.498, 0.993, 8.393], [4.831, 1.484, 5.697], [4.603, 10.494, 7.763], [5.97, 9.653, 10.746], [6.742, 6.724, 6.68], [9.913, 8.779, 6.612], [4.023, 2.496, 7.996], [3.258, 0.785, 9.951], [0.886, 4.744, 11.744], [6.602, 6.658, 12.836], [9.578, 0.393, 13.183], [6.857, 8.356, 6.924], [3.113, 5.158, 10.197], [0.082, 5.604, 14.186], [9.535, 3.492, 9.461], [4.809, 7.293, 10.368], [1.055, 6.288, 7.49], [0.194, 5.941, 12.659], [2.822, 2.667, 17.814], [1.317, 7.613, 8.38], [7.905, 7.174, 12.036], [0.813, 2.128, 5.649], [8.345, 8.609, 12.642], [2.126, 0.716, 7.541], [3.272, 3.349, 19.292], [1.632, 1.065, 12.185], [6.137, 9.443, 5.928], [6.426, 1.854, 10.317], [1.422, 7.419, 9.952], [2.916, 0.347, 11.496], [10.523, 9.227, 11.241], [6.776, 2.245, 16.708], [5.452, 5.758, 7.05], [6.842, 0.495, 11.125], [3.242, 7.932, 6.259], [4.287, 6.706, 6.444], [9.752, 1.001, 19.539], [4.372, 2.923, 6.452], [5.309, 5.519, 8.657], [2.226, 4.055, 11.04], [1.477, 1.044, 15.886], [9.569, 6.303, 19.296], [7.854, 5.091, 19.617], [2.634, 2.69, 23.091], [4.385, 4.104, 23.577], [4.507, 5.148, 19.804], [9.665, 2.431, 21.004], [4.384, 9.351, 23.591], [6.139, 5.216, 23.297], [6.151, 7.722, 21.002], [9.633, 2.686, 23.095], [0.884, 4.101, 23.577], [2.51, 7.498, 20.973], [1.223, 2.717, 18.173], [2.634, -0.036, 23.295], [9.621, 7.542, 21.052], [4.383, 7.977, 25.062], [0.844, -0.269, 19.936], [7.881, 2.728, 25.05], [4.523, -0.193, 19.534], [3.253, 3.692, 16.615], [9.635, 1.435, 24.679], [2.634, 7.938, 23.107], [4.381, 2.732, 25.048], [0.886, 9.35, 23.591], [0.842, 8.995, 21.556], [7.876, 9.087, 21.482], [0.882, 1.276, 21.374], [2.623, -0.474, 16.703], [2.007, 8.073, 16.363], [7.886, 4.102, 23.581], [0.884, 5.536, 25.108], [9.2, 6.196, 11.982], [4.385, 0.293, 25.108], [6.132, 2.692, 23.093], [6.132, 7.939, 23.108], [6.101, 3.814, 19.43], [7.864, 6.526, 21.182], [0.885, 0.292, 25.109], [0.887, 2.73, 25.048], [3.593, 1.242, 17.643], [2.635, 6.683, 24.686], [2.73, 6.0, 19.445], [7.89, 5.536, 25.111], [9.634, -0.041, 23.3], [6.137, -0.036, 23.297], [3.493, -0.304, 14.944], [7.861, 3.863, 21.435], [6.4, 9.003, 19.387], [0.825, 6.425, 21.212], [9.636, 5.214, 23.293], [9.633, 7.935, 23.106], [4.385, 5.537, 25.106], [6.172, 2.547, 20.998], [7.883, 9.349, 23.593], [6.135, 1.44, 24.678], [4.408, 3.866, 21.467], [2.709, 2.232, 21.06], [4.606, 1.326, 21.069], [2.662, 0.532, 19.87], [2.636, 1.44, 24.677], [9.413, 3.683, 19.416], [2.633, 5.216, 23.292], [8.282, 0.227, 17.664], [0.792, 5.721, 17.205], [8.027, -0.191, 19.777], [7.885, 0.29, 25.112], [9.636, 6.682, 24.686], [0.885, 7.977, 25.062], [6.136, 6.685, 24.688], [4.926, 2.321, 14.569], [7.88, 7.976, 25.064], [4.375, 9.068, 21.188], [6.697, 0.829, 12.695], [1.786, 8.411, 19.368], [10.203, 2.324, 12.506], [2.704, 1.73, 14.207], [4.673, 5.891, 17.295], [7.814, 1.324, 21.094], [1.157, 7.24, 12.497], [7.533, 3.808, 10.156], [8.951, 7.414, 16.591], [0.976, 3.711, 21.288], [6.918, 5.407, 15.05], [10.178, 1.578, 17.09], [5.513, -0.24, 14.341], [9.571, 8.935, 19.561], [4.167, 0.74, 12.442], [7.983, 3.363, 11.995], [4.112, 9.133, 17.97], [2.816, 5.981, 16.055], [3.187, 3.354, 12.108], [9.187, 5.248, 15.98], [6.107, -0.341, 16.464], [4.412, 6.552, 21.253], [5.941, 7.882, 17.374], [0.778, -0.387, 17.797], [0.152, 7.936, 17.638], [0.79, 2.965, 13.918], [5.767, 4.06, 16.464], [6.124, 6.415, 19.397], [6.22, 0.949, 18.949], [5.374, 2.79, 12.544], [0.852, 4.864, 19.359], [4.443, 5.67, 14.416], [9.337, 3.277, 15.952]]}, "run_times": ["melt and quench of 2 cells with the learned potential PET-MAD, 64 runs (177 atoms): 2,506 to 5,642 s each on 4 vCPUs (AMD EPYC, Intel Xeon).", "r²SCAN relaxation in VASP, 128 runs (177 atoms): 2,319 to 20,330 s each on 16 vCPUs (AMD EPYC, Intel Xeon).", "HSE06 single point in VASP, 4 runs (177 atoms): 1,984 to 5,320 s each on 16 vCPUs (AMD EPYC)."]}